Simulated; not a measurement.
{"material": "AgTaO₃/YScO₃ on YScO₃(001)", "family": "junctions of perovskite oxides", "design": {"substrate": "YScO3", "face": "001", "first": "AgTaO3", "second": "YScO3"}, "junction": "AgTaO₃/YScO₃ on YScO₃(001)", "structure": "perovskite", "substrate": "YScO₃", "face": "(001)", "method": {"program": "dft", "version": "0.2.0 for most permittivities and relaxations of superlattices", "settings": "PAW at 520 eV. Each layer is relaxed in r²SCAN as a strained bulk crystal. Its band edges are those of a dielectric-dependent hybrid, which is PBE0 with its share of exact exchange set once to the inverse of the layer's electronic permittivity in r²SCAN. r²SCAN adds the shifts from a finer k-mesh and from spin–orbit coupling. The potentials at the atoms of an r²SCAN superlattice line up the two layers, whose middles are held while the interfaces relax, and the barriers are the mean of its two interfaces'."}, "check_against_measurements": {"summary": "The barrier for holes was compared with five measured junctions (Schafranek et al., 2011; Treske et al., 2015; Baniecki et al., 2017; Kim et al., 2019; Hoffmann et al., 2026), which are too few for a verdict. Two of the five are photoemission values that their authors think 0.3 and 0.4 eV too small, and two more junctions were left out since laboratories disagree. Its mean error was 0.58 eV in a value, more than the measured values' mean size of 0.34 eV, and 0.43 eV in a change between two junctions, which beats predicting no change (0.73 eV) only through one of the five. Two barriers calculated as 1.1 eV were measured as 0.16 and 0.30 eV, and one calculated as −0.54 eV as 0.15 eV. HSE06, which hadn't been chosen beforehand, did better on the same five, with 0.37 eV in a value and 0.16 eV in a change. The barrier for electrons did worse than predicting no change, with a mean error of 1.2 eV on six junctions, whose values were derived from valence offsets and gaps, or from tunnelling fits that their authors call underestimates (Kim et al., 2017 and 2019; Cho et al., 2021). Alloys and the gaps are unchecked.", "properties": {"barrier for holes": {"bar": "missed, with too few cases, an error in a change of 0.43 eV, against a bar of 0.35 and 0.73 for predicting no change, and an error in a value of 0.58 eV, against a bar of 0.17", "least_change_taken_as_resolved": "0.75 eV"}}, "failed": {"barrier for electrons": "an error in a change of 0.83 eV, against a bar of 0.13 and 0.27 for predicting no change"}}, "warnings": "An alloy is one small ordered cell, the interfaces are undoped, and the atoms don't vibrate. Whether a layer could be grown, or would relax its strain, separate or take another structure, is untested. Each bulk layer keeps a centre of inversion, so a ferroelectric is calculated unpolarised. The superlattice's free planes can polarise. In five junctions with a titanate, barring their moves in the plane changed the r²SCAN line-up by up to 0.05 eV. Relaxed in the DFT code's r²SCAN, eleven alloys' lattice constants lay from 0.1% below to 0.8% above the interpolated ones, so an alloy's strains can be out by that much. Two B cations in equal amounts are in rock-salt order, whose gap may be far from a random alloy's. The layers share an AO plane at one interface and a BO₂ plane at the other, and the barriers are the mean of the two. Those planes leave no charge even where the cations' valences differ, so any electron gas is left out.", "definitions": "The barrier for electrons is the second layer's conduction edge less the first's, and that for holes is the first's valence edge less the second's. Of the four methods, the last is the result, and the only one that the check against measurements speaks of. The substrate only sets the lattice in the plane. Strain is positive under tension, against a lattice that in an alloy is interpolated linearly between calculated ones.", "barriers_from_the_first_layer_into_the_second_eV": {"r²SCAN": {"electrons": 2.343, "holes": 0.266}, "HSE06": {"electrons": 2.607, "holes": 0.144}, "dielectric-dependent hybrid": {"electrons": 2.756, "holes": 0.537}, "that hybrid with spin–orbit coupling": {"electrons": 2.774, "holes": 0.64}}, "calculated_alignment": "straddling (type I)", "layers": [{"material": "AgTaO₃", "is_an_ordered_model_of_an_alloy": false, "strains_along_the_cell_vectors_in_the_plane_percent": [0.36, 0.36], "principal_strains_in_the_plane_percent": [0.36, 0.36], "strain_along_the_growth_percent": -0.17, "mean_bonds_A": {"Ta–O": 1.992}, "mean_B_O_B_angles_degrees": {"in the plane": 162.4, "across the plane": 161.3}, "electronic_permittivity_r2scan": 5.93, "share_of_exact_exchange": 0.169, "orbitals_of_the_edges_r2scan": {"valence": {"O 2p": 0.439, "Ag 4d": 0.556}, "conduction": {"Ta 5d": 1.0}}, "gap_eV": {"r²SCAN": 2.31, "HSE06": 3.42, "dielectric-dependent hybrid": 3.429, "that hybrid with spin–orbit coupling": 3.304}, "structure_before_relaxing_A": {"symbols": ["O", "O", "O", "O", "O", "O", "O", "O", "O", "O", "O", "O", "Ta", "Ta", "Ta", "Ta", "Ag", "Ag", "Ag", "Ag"], "cell": [[5.574, 0.0, 0.0], [0.0, 5.574, 0.0], [0.0, 0.0, 7.837079]], "positions": [[1.25415, 1.53285, -0.195941], [4.04115, 1.25415, 0.195941], [1.53285, 4.31985, -0.195941], [4.31985, 4.04115, 0.195941], [0.278681, 0.0, 1.95927], [2.508319, 2.787, 1.95927], [1.53285, 1.25415, 4.11448], [4.31985, 1.53285, 3.722599], [1.25415, 4.04115, 4.11448], [4.04115, 4.31985, 3.722599], [-0.278681, 0.0, 5.87781], [3.065681, 2.787, 5.87781], [0.0, 0.0, 0.0], [2.787, 2.787, 0.0], [0.0, 0.0, 3.91854], [2.787, 2.787, 3.91854], [2.787, 0.0, 1.95927], [0.0, 2.787, 1.95927], [2.787, 0.0, 5.87781], [0.0, 2.787, 5.87781]]}, "structure_after_relaxing_A": {"symbols": ["O", "O", "O", "O", "O", "O", "O", "O", "O", "O", "O", "O", "Ta", "Ta", "Ta", "Ta", "Ag", "Ag", "Ag", "Ag"], "cell": [[5.574, 0.0, 0.0], [0.0, 5.574, 0.0], [0.0, 0.122205, 7.840458]], "positions": [[1.247711, 1.660067, 7.613693], [4.034711, 1.249138, 0.226765], [1.539289, 4.447067, 7.613693], [4.326289, 4.036138, 0.226765], [0.322649, 0.030551, 1.960114], [2.464351, 2.817551, 1.960114], [1.539289, 1.31024, 4.146994], [4.326289, 1.598964, 3.693464], [1.247711, 4.09724, 4.146994], [4.034711, 4.385964, 3.693464], [5.251351, 0.091654, 5.880343], [3.109649, 2.878654, 5.880343], [0.0, 0.0, 0.0], [2.787, 2.787, 0.0], [0.0, 0.061102, 3.920229], [2.787, 2.848102, 3.920229], [2.78461, 0.030551, 1.960114], [0.00239, 2.817551, 1.960114], [2.78939, 0.091654, 5.880343], [-0.00239, 2.878654, 5.880343]]}}, {"material": "YScO₃", "is_an_ordered_model_of_an_alloy": false, "strains_along_the_cell_vectors_in_the_plane_percent": [0.0, 0.0], "principal_strains_in_the_plane_percent": [0.0, 0.0], "strain_along_the_growth_percent": 0.3, "mean_bonds_A": {"Sc–O": 2.1}, "mean_B_O_B_angles_degrees": {"in the plane": 141.5, "across the plane": 136.8}, "electronic_permittivity_r2scan": 4.35, "share_of_exact_exchange": 0.23, "orbitals_of_the_edges_r2scan": {"valence": {"O 2p": 0.987, "Y 4d": 0.008}, "conduction": {"O 2p": 0.058, "Sc 3d": 0.831, "Y 4d": 0.11}}, "gap_eV": {"r²SCAN": 4.918, "HSE06": 6.171, "dielectric-dependent hybrid": 6.722, "that hybrid with spin–orbit coupling": 6.718}, "structure_before_relaxing_A": {"symbols": ["O", "O", "O", "O", "O", "O", "O", "O", "O", "O", "O", "O", "Sc", "Sc", "Sc", "Sc", "Y", "Y", "Y", "Y"], "cell": [[5.574, 0.0, 0.0], [0.0, 5.574, 0.0], [0.0, 0.0, 7.883]], "positions": [[1.25415, 1.53285, -0.197071], [4.04115, 1.25415, 0.197071], [1.53285, 4.31985, -0.197071], [4.31985, 4.04115, 0.197071], [0.278706, 0.0, 1.97075], [2.508294, 2.787, 1.97075], [1.25415, 1.53285, 4.138571], [4.04115, 1.25415, 3.744429], [1.53285, 4.31985, 4.138571], [4.31985, 4.04115, 3.744429], [-0.278706, 0.0, 5.91225], [3.065706, 2.787, 5.91225], [0.0, 0.0, 0.0], [2.787, 2.787, 0.0], [0.0, 0.0, 3.9415], [2.787, 2.787, 3.9415], [2.787, 0.0, 1.97075], [0.0, 2.787, 1.97075], [2.787, 0.0, 5.91225], [0.0, 2.787, 5.91225]]}, "structure_after_relaxing_A": {"symbols": ["O", "O", "O", "O", "O", "O", "O", "O", "O", "O", "O", "O", "Sc", "Sc", "Sc", "Sc", "Y", "Y", "Y", "Y"], "cell": [[5.574, 0.0, 0.0], [0.0, 5.574, 0.0], [0.0, 0.0, 7.906434]], "positions": [[1.086881, 1.703846, 7.373355], [3.873881, 1.083154, 0.53308], [1.700119, 4.490846, 7.373355], [4.487119, 3.870154, 0.53308], [0.717522, 0.310074, 1.976609], [2.069478, 3.097074, 1.976609], [1.086881, 1.703846, 4.486297], [3.873881, 1.083154, 3.420137], [1.700119, 4.490846, 4.486297], [4.487119, 3.870154, 3.420137], [4.856478, -0.310074, 5.929826], [3.504522, 2.476926, 5.929826], [0.0, 0.0, 0.0], [2.787, 2.787, 0.0], [-0.0, 0.0, 3.953217], [2.787, 2.787, 3.953217], [2.878202, -0.311174, 1.976609], [-0.091202, 2.475826, 1.976609], [2.695798, 0.311174, 5.929826], [0.091202, 3.098174, 5.929826]]}}], "superlattice": {"thicknesses_A": {"AgTaO₃": 21.6, "YScO₃": 25.7}, "atoms_held": [1, 3, 6, 8, 11, 14, 17, 20, 23, 26, 29, 31, 34, 36, 39, 42, 45, 48, 51, 53, 56, 59, 63, 66, 70, 73, 76, 79, 82, 85, 89, 92, 95, 98, 102, 105, 108, 111, 115, 118], "structure_before_relaxing_A": {"symbols": ["O", "O", "O", "O", "O", "O", "O", "O", "O", "O", "O", "O", "O", "O", "O", "O", "O", "O", "O", "O", "O", "O", "O", "O", "O", "O", "O", "O", "O", "O", "O", "O", "O", "Ta", "Ta", "Ta", "Ta", "Ta", "Ta", "Ta", "Ta", "Ta", "Ta", "Ta", "Ag", "Ag", "Ag", "Ag", "Ag", "Ag", "Ag", "Ag", "Ag", "Ag", "Ag", "O", "O", "O", "O", "O", "O", "O", "O", "O", "O", "O", "O", "O", "O", "O", "O", "O", "O", "O", "O", "O", "O", "O", "O", "O", "O", "O", "O", "O", "O", "O", "O", "O", "O", "O", "O", "O", "O", "O", "Sc", "Sc", "Sc", "Sc", "Sc", "Sc", "Sc", "Sc", "Sc", "Sc", "Sc", "Sc", "Sc", "Y", "Y", "Y", "Y", "Y", "Y", "Y", "Y", "Y", "Y", "Y", "Y", "Y"], "cell": [[5.574, 0.0, 0.0], [0.0, 5.574, 0.0], [0.0, 0.336064, 47.25717]], "positions": [[1.247711, 1.873926, 47.030405], [1.247711, 1.660067, 7.613693], [1.247711, 1.782272, 15.454151], [4.034711, 1.371343, 8.067223], [4.034711, 1.493548, 15.907681], [1.539289, 4.660926, 47.030405], [1.539289, 4.447067, 7.613693], [1.539289, 4.569272, 15.454151], [4.326289, 4.158343, 8.067223], [4.326289, 4.280548, 15.907681], [0.322649, 0.030551, 1.960114], [0.322649, 0.152756, 9.800572], [0.322649, 0.274961, 17.64103], [2.464351, 2.817551, 1.960114], [2.464351, 2.939756, 9.800572], [2.464351, 3.061961, 17.64103], [1.539289, 1.31024, 4.146994], [1.539289, 1.432445, 11.987452], [1.539289, 1.55465, 19.82791], [4.326289, 1.598964, 3.693464], [4.326289, 1.721169, 11.533922], [4.326289, 1.843374, 19.37438], [1.247711, 4.09724, 4.146994], [1.247711, 4.219445, 11.987452], [1.247711, 4.34165, 19.82791], [4.034711, 4.385964, 3.693464], [4.034711, 4.508169, 11.533922], [4.034711, 4.630374, 19.37438], [5.251351, 0.091654, 5.880343], [5.251351, 0.213859, 13.720801], [3.109649, 2.878654, 5.880343], [3.109649, 3.000859, 13.720801], [3.109649, 3.123064, 21.561259], [-0.0, 0.0, 0.0], [-0.0, 0.122205, 7.840458], [-0.0, 0.24441, 15.680916], [2.787, 2.909205, 7.840458], [2.787, 3.03141, 15.680916], [-0.0, 0.061102, 3.920229], [-0.0, 0.183307, 11.760687], [-0.0, 0.305512, 19.601145], [2.787, 2.848102, 3.920229], [2.787, 2.970307, 11.760687], [2.787, 3.092512, 19.601145], [2.78461, 0.030551, 1.960114], [2.78461, 0.152756, 9.800572], [2.78461, 0.274961, 17.64103], [0.00239, 2.817551, 1.960114], [0.00239, 2.939756, 9.800572], [0.00239, 3.061961, 17.64103], [2.78939, 0.091654, 5.880343], [2.78939, 0.213859, 13.720801], [5.57161, 2.878654, 5.880343], [5.57161, 3.000859, 13.720801], [5.57161, 3.123064, 21.561259], [1.086881, 2.03991, 23.004789], [1.086881, 2.03991, 30.911223], [1.086881, 2.03991, 38.817657], [3.873881, 1.419218, 24.070948], [3.873881, 1.419218, 31.977382], [3.873881, 1.419218, 39.883816], [3.873881, 1.083154, 0.53308], [1.700119, 4.82691, 23.004789], [1.700119, 4.82691, 30.911223], [1.700119, 4.82691, 38.817657], [4.487119, 4.206218, 24.070948], [4.487119, 4.206218, 31.977382], [4.487119, 4.206218, 39.883816], [4.487119, 3.870154, 0.53308], [0.717522, 0.646138, 25.514477], [0.717522, 0.646138, 33.420911], [0.717522, 0.646138, 41.327345], [2.069478, 3.433138, 25.514477], [2.069478, 3.433138, 33.420911], [2.069478, 3.433138, 41.327345], [1.086881, 2.03991, 28.024165], [1.086881, 2.03991, 35.930599], [1.086881, 2.03991, 43.837033], [3.873881, 1.419218, 26.958005], [3.873881, 1.419218, 34.864439], [3.873881, 1.419218, 42.770873], [1.700119, 4.82691, 28.024165], [1.700119, 4.82691, 35.930599], [1.700119, 4.82691, 43.837033], [4.487119, 4.206218, 26.958005], [4.487119, 4.206218, 34.864439], [4.487119, 4.206218, 42.770873], [4.856478, 5.59999, 21.56126], [4.856478, 5.59999, 29.467694], [4.856478, 5.59999, 37.374128], [4.856478, 5.59999, 45.280562], [3.504522, 2.81299, 29.467694], [3.504522, 2.81299, 37.374128], [3.504522, 2.81299, 45.280562], [-0.0, 0.336064, 23.537868], [-0.0, 0.336064, 31.444302], [-0.0, 0.336064, 39.350736], [2.787, 3.123064, 23.537868], [2.787, 3.123064, 31.444302], [2.787, 3.123064, 39.350736], [2.787, 2.787, -0.0], [-0.0, 0.336064, 27.491085], [-0.0, 0.336064, 35.397519], [-0.0, 0.336064, 43.303953], [2.787, 3.123064, 27.491085], [2.787, 3.123064, 35.397519], [2.787, 3.123064, 43.303953], [2.878202, 5.59889, 25.514477], [2.878202, 5.59889, 33.420911], [2.878202, 5.59889, 41.327345], [5.482798, 2.81189, 25.514477], [5.482798, 2.81189, 33.420911], [5.482798, 2.81189, 41.327345], [2.695798, 0.647238, 21.56126], [2.695798, 0.647238, 29.467694], [2.695798, 0.647238, 37.374128], [2.695798, 0.647238, 45.280562], [0.091202, 3.434238, 29.467694], [0.091202, 3.434238, 37.374128], [0.091202, 3.434238, 45.280562]]}, "structure_after_relaxing_A": {"symbols": ["O", "O", "O", "O", "O", "O", "O", "O", "O", "O", "O", "O", "O", "O", "O", "O", "O", "O", "O", "O", "O", "O", "O", "O", "O", "O", "O", "O", "O", "O", "O", "O", "O", "Ta", "Ta", "Ta", "Ta", "Ta", "Ta", "Ta", "Ta", "Ta", "Ta", "Ta", "Ag", "Ag", "Ag", "Ag", "Ag", "Ag", "Ag", "Ag", "Ag", "Ag", "Ag", "O", "O", "O", "O", "O", "O", "O", "O", "O", "O", "O", "O", "O", "O", "O", "O", "O", "O", "O", "O", "O", "O", "O", "O", "O", "O", "O", "O", "O", "O", "O", "O", "O", "O", "O", "O", "O", "O", "O", "Sc", "Sc", "Sc", "Sc", "Sc", "Sc", "Sc", "Sc", "Sc", "Sc", "Sc", "Sc", "Sc", "Y", "Y", "Y", "Y", "Y", "Y", "Y", "Y", "Y", "Y", "Y", "Y", "Y"], "cell": [[5.574, 0.0, 0.0], [0.0, 5.574, 0.0], [0.0, 0.336064, 47.25717]], "positions": [[1.10003, 1.819816, 46.682366], [1.247711, 1.660067, 7.613693], [1.276601, 1.762435, 15.427557], [4.034711, 1.371343, 8.067223], [4.079424, 1.548577, 15.922813], [1.563895, 4.717434, 46.662705], [1.539289, 4.447067, 7.613693], [1.513729, 4.550539, 15.446073], [4.326289, 4.158343, 8.067223], [4.283704, 4.331506, 15.922376], [0.362077, 0.061994, 1.926927], [0.322649, 0.152756, 9.800572], [0.365082, 0.310167, 17.641579], [2.416649, 2.851645, 2.011415], [2.464351, 2.939756, 9.800572], [2.411967, 3.064713, 17.643262], [1.549783, 1.294774, 4.164939], [1.539289, 1.432445, 11.987452], [1.308683, 1.760551, 19.948035], [4.34996, 1.591927, 3.684984], [4.326289, 1.721169, 11.533922], [3.990336, 1.445618, 19.363751], [1.259309, 4.107039, 4.171426], [1.247711, 4.219445, 11.987452], [1.686168, 4.707752, 19.983465], [4.059581, 4.382272, 3.688353], [4.034711, 4.508169, 11.533922], [4.411707, 4.253682, 19.237111], [5.243625, 0.100705, 5.88166], [5.251351, 0.213859, 13.720801], [3.112904, 2.887286, 5.892822], [3.109649, 3.000859, 13.720801], [3.275093, 2.928336, 21.441859], [-0.057475, -0.024403, 0.036212], [0.0, 0.122205, 7.840458], [0.001452, 0.220129, 15.682756], [2.787, 2.909205, 7.840458], [2.779086, 3.009195, 15.672188], [0.005427, -0.011715, 3.953713], [0.0, 0.183307, 11.760687], [-0.01918, 0.367663, 19.611958], [2.803755, 2.771509, 3.890523], [2.787, 2.970307, 11.760687], [2.840207, 3.210575, 19.586394], [2.763627, -0.036547, 1.981752], [2.78461, 0.152756, 9.800572], [2.778464, 0.250877, 17.588774], [0.042361, 2.731785, 1.959171], [0.00239, 2.939756, 9.800572], [0.02418, 2.99557, 17.607834], [2.785679, 0.072558, 5.884793], [2.78939, 0.213859, 13.720801], [5.567464, 2.858979, 5.878007], [5.57161, 3.000859, 13.720801], [5.593241, 3.261504, 21.776213], [1.268855, 1.906389, 23.014148], [1.086881, 2.03991, 30.911223], [1.083873, 2.042481, 38.82159], [3.975154, 1.43113, 23.927243], [3.873881, 1.419218, 31.977382], [3.877445, 1.425544, 39.891769], [3.840975, 0.903136, 0.15295], [1.947306, 4.948724, 23.185255], [1.700119, 4.82691, 30.911223], [1.697574, 4.827773, 38.818933], [4.495735, 4.241942, 24.172471], [4.487119, 4.206218, 31.977382], [4.477463, 4.216488, 39.902304], [4.643921, 3.77077, 0.149633], [0.737596, 0.619881, 25.513146], [0.717522, 0.646138, 33.420911], [0.722465, 0.644722, 41.317715], [2.088139, 3.406667, 25.511173], [2.069478, 3.433138, 33.420911], [2.067371, 3.42859, 41.319489], [1.114287, 2.013101, 28.024214], [1.086881, 2.03991, 35.930599], [1.083669, 2.028518, 43.82795], [3.913789, 1.422623, 26.885626], [3.873881, 1.419218, 34.864439], [3.877908, 1.399762, 42.780697], [1.702814, 4.797654, 28.043028], [1.700119, 4.82691, 35.930599], [1.727064, 4.834654, 43.798971], [4.528251, 4.170204, 27.005971], [4.487119, 4.206218, 34.864439], [4.512331, 4.1787, 42.810736], [5.02322, 5.680855, 21.464018], [4.858277, 5.601616, 29.467407], [4.856478, 5.59999, 37.374128], [4.928646, 5.633792, 45.280056], [3.511564, 2.796205, 29.466788], [3.504522, 2.81299, 37.374128], [3.438214, 2.827537, 45.256191], [0.108647, 0.251455, 23.551223], [0.0, 0.336064, 31.444302], [-0.002908, 0.337727, 39.342653], [2.796342, 3.135257, 23.560386], [2.787, 3.123064, 31.444302], [2.785815, 3.1241, 39.34598], [2.830786, 2.807552, 0.019371], [0.016822, 0.316828, 27.484951], [0.0, 0.336064, 35.397519], [0.028794, 0.324143, 43.274027], [2.805752, 3.116428, 27.48695], [2.787, 3.123064, 35.397519], [2.770956, 3.111588, 43.289796], [2.91878, 5.600691, 25.421272], [2.878202, 5.59889, 33.420911], [2.87956, 5.59394, 41.328311], [5.491928, 2.781913, 25.530318], [5.482798, 2.81189, 33.420911], [5.479509, 2.80711, 41.324563], [2.7645, 0.681734, 21.672196], [2.691632, 0.638028, 29.468733], [2.695798, 0.647238, 37.374128], [2.703523, 0.639654, 45.277515], [0.096305, 3.429085, 29.443949], [0.091202, 3.434238, 37.374128], [0.044563, 3.404719, 45.271573]]}}, "run_times": ["r²SCAN relaxation of a strained layer in the DFT code, 4 runs (20 atoms): 25 to 47 s each on 16 vCPUs (AMD EPYC, Intel Xeon).", "r²SCAN bands and permittivity of a strained layer in the DFT code, 2 runs (20 atoms): 109 to 128 s each on 16 vCPUs (AMD EPYC, Intel Xeon).", "r²SCAN, HSE06, dielectric-dependent hybrid and spin–orbit levels of a strained layer in the DFT code, 2 runs (20 atoms): 175 to 239 s each on 16 vCPUs (AMD EPYC, Intel Xeon).", "r²SCAN relaxation of the superlattice (120 atoms): 474 s on 16 vCPUs (Intel Xeon)."]}